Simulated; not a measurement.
{"material": "amorphous SiO₂/largely crystalline HfO₂ with an oxide layer of 75% Mg and 25% Ba", "family": "dipole layers between amorphous silica and largely crystalline hafnia", "design": {"dopant": "Mg", "codopant": "Ba", "share": 25}, "added_cations_1e14_per_cm2": {"Ba": 1.81, "Mg": 5.44}, "method": "Learned potentials made this structure. NEP89 quenched the two films, and PET-MAD relaxed them, and then, with every mass set to 25 u, melted the middle of the stack at 5000 K, held it at 3200 K for 4.5 ps, cooled it to 1400 K in 9 ps and then to 100 K, and relaxed it. r²SCAN at 500 eV (PAW, Γ point, dipole correction) then relaxed it for up to 12 steps, towards 0.12 eV/Å. Atoms tagged 0 stayed where the potentials put them, and those tagged 2 moved as one body. The undoped stacks' and crystalline oxides' values were calculated beforehand in the DFT code, with the same PAW files. A threshold shift is the vacuum step of a blank, which is the same stack with a layer of HfO₂, less this stack's.", "check_against_measurements": "This method missed its check: for six elements, differences between mean shifts were 0.32 V off, where 0.25 was allowed and predicting no change gives 0.44. That supports a large change's direction, and not its size. The other quantities are unchecked. No measured shift was compared for Ba.", "limits": "There is no silicon channel, gate metal or fixed charge, and the layer was put at the interface by hand. The potentials have no explicit long-range electrostatics. PET-MAD's energies favour large dipoles more than r²SCAN's do, so it probably exaggerates differences between layers. The slab's free faces can set its gap. The melt's height is fixed by an assumed volume for each oxide, which the added thickness mostly repeats.", "note": "This is one small glass. Its step scatters from glass to glass by 0.6 to 1.2 V, depending on the layer, so only the mean of many is a prediction. A state's shares are as the DFT code divides it among the atoms, and another division would give other shares.", "zero_of_the_shifts": "The blank only adds HfO₂ to HfO₂, which should shift nothing, yet its vacuum step lies 0.26 ± 0.05 V from that of the stack with no layer, for an unknown cause. So the zero of these shifts is unsure by about that much, and those from the blank were mostly more negative than the measured ones.", "threshold_shift_of_all_cells_V": {"mean": -0.705, "standard_error": 0.079, "cells": 128, "mean_from_the_stack_with_no_layer": -0.441}, "r2SCAN": {"vacuum_step_hafnia_less_silica_eV": 0.386, "slab_gap_eV": 3.206, "highest_filled_state_shares": {"O": 0.96, "Si": 0.0, "Hf": 0.04, "Mg": 0.0, "Ba": 0.0}, "lowest_empty_state_shares": {"O": 0.6, "Si": 0.08, "Hf": 0.11, "Mg": 0.14, "Ba": 0.07}, "threshold_shift_V": -1.994, "largest_force_left_eV_per_angstrom": 0.117, "dopants": {"Ba": {"effective_coordination_number": 4.64, "oxygen_bond_angstrom": 2.645, "share_of_its_oxygens_on_Si": 0.64, "share_of_its_oxygens_on_Hf": 0.82}, "Mg": {"effective_coordination_number": 4.34, "oxygen_bond_angstrom": 2.036, "share_of_its_oxygens_on_Si": 0.5, "share_of_its_oxygens_on_Hf": 0.67}}, "Si_O_Si_bridges": 41, "oxygens_on_one_Si": 14, "O_O_bonds": 0}, "structure_from_the_learned_potentials": {"cell_angstrom": [10.5, 10.5, 28.0], "elements": "O O O Si O Si O Si O O O Si Si O Si O Si O O Si O O O Si Si O O O Si Si O Si O Si O Si O Si O Si O O Si O Si O O O O Si O O O O O O O O O O Si O Si O Si O O O O O Si O Hf Hf O Hf O O O O O O Hf O Hf Hf O Hf O Hf O O O O O Hf Hf Hf O O Hf O Hf O O O O Hf Hf O O O Hf O O O Hf O O Hf O O O Hf O O O O O O Hf O Hf O O O Hf O O Hf O O Hf O O O Mg Mg Mg Mg Mg Ba O O O O O Mg Ba O", "tags": "1110100110100011111010010000001110010101011001001011010100111100100011102221121221221211112211121112121211212121221211222122212121112122121212211111111111111111", "positions_angstrom": [[2.52, 5.927, 9.714], [3.524, 1.57, 11.356], [4.726, 0.127, 9.602], [3.048, 6.274, 8.256], [5.611, 5.65, 9.382], [3.704, 4.766, 5.791], [3.866, 1.414, 7.301], [3.546, 0.093, 10.686], [0.713, 2.581, 13.772], [5.513, 8.206, 5.176], [10.184, 6.559, 16.166], [8.765, 9.824, 6.109], [5.03, 0.634, 8.118], [2.208, 0.648, 5.352], [4.634, 8.64, 12.973], [7.939, 9.901, 11.035], [5.621, 7.144, 8.788], [8.192, 7.354, 11.754], [10.214, 9.942, 9.764], [8.962, 6.721, 6.3], [4.358, 7.346, 16.077], [8.94, 5.704, 7.58], [10.147, 10.12, 5.264], [4.368, 8.974, 16.026], [7.987, 1.631, 8.096], [7.657, 6.452, 5.33], [0.04, 3.918, 8.737], [5.44, 9.821, 7.227], [5.764, 9.775, 5.62], [8.961, 4.293, 8.376], [4.421, 9.363, 14.394], [7.206, 8.468, 11.18], [0.919, 1.557, 8.87], [3.611, 1.467, 5.701], [2.461, 5.691, 5.188], [0.274, 6.594, 14.619], [8.666, 0.412, 7.299], [9.151, 0.373, 10.602], [1.766, 6.825, 7.435], [1.002, 10.452, 8.879], [6.324, 6.992, 7.374], [7.924, 4.358, 9.657], [3.808, 3.124, 10.8], [6.371, 1.542, 8.168], [6.106, 6.777, 5.768], [8.569, 1.533, 9.63], [8.414, 3.063, 7.446], [5.112, 5.533, 5.365], [3.765, 9.439, 11.828], [1.471, 6.856, 5.826], [6.348, 8.126, 9.859], [2.233, 10.042, 9.887], [4.819, 0.511, 5.024], [3.762, 4.213, 11.984], [8.879, 8.308, 6.705], [5.344, 3.213, 10.173], [3.632, 4.993, 7.412], [3.628, 3.132, 5.378], [1.676, 0.591, 19.2], [0.6, 3.15, 11.142], [10.278, 2.605, 12.433], [6.226, 8.704, 12.542], [1.202, 9.896, 5.771], [1.726, 8.403, 5.291], [6.361, 4.495, 10.183], [1.096, 9.805, 7.375], [4.09, 7.516, 8.455], [7.354, 10.024, 5.292], [6.544, 5.05, 11.69], [2.674, 3.27, 9.634], [1.075, 3.011, 9.592], [10.402, 6.494, 5.558], [4.059, 9.369, 22.542], [9.316, 9.364, 22.554], [5.206, 0.616, 22.976], [2.277, 9.21, 18.547], [1.506, 4.155, 19.281], [0.279, 2.364, 21.157], [8.778, 3.841, 15.485], [5.531, 5.868, 21.157], [5.202, 4.118, 22.971], [2.988, 9.613, 16.575], [4.055, 5.865, 22.541], [8.062, 2.364, 20.971], [6.045, 2.566, 18.547], [1.397, 0.616, 21.439], [6.723, 4.231, 19.333], [9.335, 8.291, 17.178], [9.364, 6.437, 13.811], [7.931, 5.852, 18.864], [0.282, 9.366, 21.158], [8.057, 5.867, 20.97], [9.479, 4.5, 18.165], [8.0, 9.617, 17.854], [7.434, 6.436, 17.006], [1.392, 7.614, 21.435], [2.28, 2.405, 18.707], [1.817, 3.653, 15.226], [6.755, 7.499, 19.356], [2.766, 0.62, 22.914], [7.615, 0.157, 16.132], [10.459, 7.61, 22.969], [4.998, 2.816, 15.351], [5.201, 7.616, 22.972], [6.419, 1.385, 15.097], [4.194, 8.811, 18.673], [8.02, 0.616, 22.932], [0.756, 5.741, 18.255], [4.056, 2.365, 22.543], [9.234, 1.201, 15.592], [2.804, 5.862, 20.952], [5.785, 3.884, 16.806], [1.393, 4.114, 21.436], [2.81, 9.377, 20.954], [1.925, 5.226, 16.684], [5.537, 9.369, 21.162], [9.374, 2.804, 16.974], [3.122, 2.184, 15.176], [2.762, 4.117, 22.91], [9.314, 2.361, 22.553], [0.277, 5.863, 21.153], [8.428, 8.936, 15.288], [8.016, 7.616, 22.927], [6.647, 4.116, 21.453], [10.458, 4.113, 22.971], [6.664, 6.146, 14.326], [2.809, 2.364, 20.953], [8.923, 3.464, 12.675], [2.762, 7.618, 22.904], [6.166, 0.685, 19.346], [6.065, 9.28, 18.765], [9.586, 7.024, 18.705], [9.311, 5.862, 22.552], [4.122, 7.096, 12.996], [8.015, 4.115, 22.927], [8.066, 9.374, 20.971], [5.116, 5.185, 13.182], [10.463, 0.613, 22.974], [1.614, 7.406, 19.11], [6.651, 0.617, 21.456], [0.481, 9.261, 17.3], [5.536, 2.366, 21.163], [6.646, 7.617, 21.454], [1.299, 7.82, 14.415], [4.09, 2.313, 18.046], [3.904, 4.737, 14.854], [7.814, 2.698, 14.189], [5.691, 5.895, 16.238], [8.356, 5.391, 12.367], [8.36, 5.68, 15.492], [7.764, 7.793, 13.795], [1.777, 7.097, 11.51], [6.021, 3.503, 13.801], [1.244, 5.351, 14.155], [0.99, 2.618, 16.927], [7.67, 1.896, 17.549], [9.814, 1.054, 11.949], [2.835, 6.459, 15.235], [1.114, 0.017, 15.015], [5.735, 9.612, 16.662]]}, "structure_after_r2SCAN": {"cell_angstrom": [10.5, 10.5, 28.0], "elements": "O O O Si O Si O Si O O O Si Si O Si O Si O O Si O O O Si Si O O O Si Si O Si O Si O Si O Si O Si O O Si O Si O O O O Si O O O O O O O O O O Si O Si O Si O O O O O Si O Hf Hf O Hf O O O O O O Hf O Hf Hf O Hf O Hf O O O O O Hf Hf Hf O O Hf O Hf O O O O Hf Hf O O O Hf O O O Hf O O Hf O O O Hf O O O O O O Hf O Hf O O O Hf O O Hf O O Hf O O O Mg Mg Mg Mg Mg Ba O O O O O Mg Ba O", "tags": "1110100110100011111010010000001110010101011001001011010100111100100011102221121221221211112211121112121211212121221211222122212121112122121212211111111111111111", "positions_angstrom": [[2.546, 5.836, 9.678], [3.495, 1.499, 11.356], [4.699, 0.106, 9.583], [3.048, 6.274, 8.256], [5.605, 5.592, 9.33], [3.704, 4.766, 5.791], [3.866, 1.414, 7.301], [3.522, 0.022, 10.677], [0.554, 2.238, 13.738], [5.513, 8.206, 5.176], [9.922, 6.089, 16.149], [8.765, 9.824, 6.109], [5.03, 0.634, 8.118], [2.208, 0.648, 5.352], [4.538, 8.437, 12.887], [7.902, 9.77, 11.042], [5.605, 7.104, 8.787], [8.124, 7.179, 11.735], [10.132, 9.822, 9.656], [8.962, 6.721, 6.3], [4.129, 6.986, 16.035], [8.94, 5.704, 7.58], [10.147, 10.12, 5.264], [4.119, 8.61, 15.98], [7.987, 1.631, 8.096], [7.657, 6.452, 5.33], [0.04, 3.918, 8.737], [5.44, 9.821, 7.227], [5.764, 9.775, 5.62], [8.961, 4.293, 8.376], [4.202, 9.016, 14.351], [7.165, 8.34, 11.208], [0.769, 1.502, 8.862], [3.611, 1.467, 5.701], [2.461, 5.691, 5.188], [0.059, 6.142, 14.632], [8.666, 0.412, 7.299], [9.093, 0.224, 10.531], [1.766, 6.825, 7.435], [0.95, 10.399, 8.882], [6.324, 6.992, 7.374], [7.909, 4.331, 9.661], [3.744, 3.028, 10.756], [6.371, 1.542, 8.168], [6.106, 6.777, 5.768], [8.513, 1.456, 9.638], [8.414, 3.063, 7.446], [5.112, 5.533, 5.365], [3.768, 9.371, 11.79], [1.471, 6.856, 5.826], [6.318, 8.068, 9.863], [2.189, 10.066, 9.875], [4.819, 0.511, 5.024], [3.598, 4.127, 11.917], [8.879, 8.308, 6.705], [5.27, 3.157, 10.121], [3.632, 4.993, 7.412], [3.628, 3.132, 5.378], [1.343, 0.102, 19.139], [0.554, 3.087, 11.152], [10.2, 2.385, 12.374], [6.165, 8.537, 12.555], [1.202, 9.896, 5.771], [1.726, 8.403, 5.291], [6.303, 4.425, 10.151], [1.096, 9.805, 7.375], [4.09, 7.516, 8.455], [7.354, 10.024, 5.292], [6.468, 4.918, 11.669], [2.611, 3.146, 9.587], [1.013, 2.931, 9.582], [10.402, 6.494, 5.558], [3.681, 8.87, 22.472], [8.938, 8.866, 22.484], [4.828, 0.118, 22.906], [2.009, 8.745, 18.515], [1.134, 3.647, 19.232], [-0.098, 1.866, 21.088], [8.51, 3.384, 15.382], [5.153, 5.369, 21.087], [4.824, 3.62, 22.901], [2.729, 9.23, 16.524], [3.677, 5.367, 22.471], [7.684, 1.866, 20.901], [5.758, 2.078, 18.465], [1.019, 0.118, 21.37], [6.384, 3.748, 19.25], [9.085, 7.852, 17.163], [9.188, 6.018, 13.76], [7.617, 5.364, 18.809], [-0.096, 8.867, 21.089], [7.679, 5.369, 20.9], [9.176, 4.028, 18.078], [7.736, 9.165, 17.785], [7.124, 5.924, 16.956], [1.014, 7.116, 21.366], [1.981, 1.914, 18.725], [1.594, 3.192, 15.28], [6.425, 6.997, 19.28], [2.388, 0.122, 22.845], [7.39, -0.26, 16.051], [10.081, 7.112, 22.899], [4.867, 2.405, 15.116], [4.823, 7.118, 22.903], [6.292, 0.977, 14.871], [3.931, 8.374, 18.58], [7.642, 0.118, 22.863], [0.453, 5.264, 18.253], [3.678, 1.867, 22.474], [9.064, 0.719, 15.565], [2.427, 5.364, 20.882], [5.54, 3.328, 16.688], [1.015, 3.616, 21.367], [2.432, 8.878, 20.884], [1.71, 4.775, 16.72], [5.159, 8.87, 21.092], [9.092, 2.349, 16.881], [2.975, 1.831, 15.074], [2.384, 3.619, 22.84], [8.936, 1.863, 22.484], [-0.101, 5.364, 21.084], [8.252, 8.509, 15.263], [7.638, 7.118, 22.857], [6.269, 3.618, 21.383], [10.081, 3.614, 22.902], [6.483, 5.861, 14.322], [2.431, 1.865, 20.883], [8.814, 3.2, 12.561], [2.385, 7.12, 22.835], [5.888, 0.208, 19.274], [5.817, 8.81, 18.695], [9.271, 6.547, 18.668], [8.933, 5.364, 22.483], [4.099, 6.883, 12.764], [7.638, 3.617, 22.857], [7.688, 8.875, 20.901], [5.031, 4.991, 13.187], [10.085, 0.115, 22.904], [1.311, 6.942, 19.044], [6.273, 0.119, 21.386], [0.239, 8.791, 17.25], [5.158, 1.868, 21.093], [6.268, 7.119, 21.384], [1.103, 7.353, 14.443], [3.786, 1.885, 18.116], [3.851, 4.489, 14.828], [7.628, 2.339, 13.974], [5.378, 5.431, 16.206], [8.326, 5.132, 12.184], [8.104, 5.237, 15.449], [7.624, 7.432, 13.762], [1.706, 6.179, 11.772], [5.859, 3.186, 13.591], [1.039, 4.891, 14.203], [0.73, 2.155, 16.848], [7.405, 1.417, 17.442], [9.832, 0.853, 11.846], [2.586, 6.022, 15.391], [0.871, -0.428, 14.976], [5.481, 9.27, 16.603]]}, "run_times": ["melt and quench of 2 cells with the learned potential PET-MAD, 64 runs (160 atoms): 1,922 to 4,741 s each on 4 vCPUs (AMD EPYC, Intel Xeon).", "r²SCAN relaxation, 128 runs (160 atoms): 96 to 1,049 s each on 16 vCPUs (AMD EPYC, Intel Xeon).", "HSE06 single point, 4 runs (160 atoms): 416 to 700 s each on 16 vCPUs (AMD EPYC, Intel Xeon)."]}